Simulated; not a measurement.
{"material": "amorphous Al₀.₅Si₀.₅N₁.₁₇ on monolayer WSe₂", "family": "amorphous insulators on monolayer channels", "design": {"channel": "WSe2", "host": "Al", "guest": "Si", "share": 0.5, "nitrogen": 1}, "what": "one periodic stack of amorphous Al₀.₅Si₀.₅N₁.₁₇ and monolayer WSe₂, with two interfaces", "formula": "Al37W12H8N89Se24Si37", "method": "A stack is periodic, with one perfect trigonal prismatic sheet of 12 formula units between the two faces of a film of the insulator. The film was melted and quenched alone by the learned potential PET-MAD, with every mass set to 25 u, and four hydrogens on each face, which extra anions balance (two H₂O in an oxide). Restraints kept it within 21 Å, the anions apart, and each hydrogen on an anion near its face. That potential, with D3's dispersion, laid the sheet on the film and set the stack's height. Then r²SCAN+rVV10 relaxed its atoms for up to about eight steps at Γ, and r²SCAN at one other k-point lined up the sheet and the film's middle by the potentials at their atoms. The insulator's edges are medians over 5 cells of the glass alone, which PET-MAD quenched and r²SCAN relaxed. They are from PBE0 with 1/ε∞ of exact exchange, in one snapshot of PET-MAD's zero-point and 300 K vibrations. The sheet is cut from the 2H crystal, as r²SCAN+rVV10 relaxes that. Its edges are the free sheet's in HSE06, each moved as spin–orbit coupling moves r²SCAN's. The code is our DFT code, but for the crystal, the spin–orbit shifts and the glass's ε∞, which are VASP's.", "check_against_measurements": {"summary": "This method failed its check, against 20 barriers for holes by photoemission on MoS₂ and WS₂ of one or more layers. A change of insulator was 1.31 eV off (root mean square), where 0.5 was allowed and predicting no change gives 1.28. The values were 1.0 eV off, and the worst, one each of TiO₂ and ZnO, 2.5 eV. Three changes of channel on silica were 0.95 eV off, against 0.57. Six conduction edges by internal photoemission were from 0.4 eV too low to 1.4 eV too high. These figures are from before hydrogen was tethered to the anions in the melt. The channel's gap, which the barrier for electrons subtracts, is unchecked, as are the density, the permittivity and the bonds.", "properties": {}}, "caveats": ["The barriers rest on the dipoles of the film's faces, which the potential and the assumed amount of hydrogen set, and the standard errors leave that out. The potential feels no long-range field, and nothing keeps a film unpolarised. So a stack's barriers are for the film's middle, between faces whose own can differ by 2 eV. An insulator that is grown on a sheet may meet it quite differently, and its screening of the sheet's gap isn't included.", "A stack has a gap if r²SCAN gives it over 0.3 eV at its one k-point. The others are averaged in, and the mean is unsound if they are the majority.", "By our own rule, a cell is partly crystallised if its cations' strongest Bragg peak is over half a perfect crystal's. Glassy ones have 0.15 to 0.4 of it, and some lie between.", "The hybrid's gaps of these glasses can miss those of real films by about 2 eV either way. Silica's is 9.9 eV against a measured 8.9 (Afanas'ev and Stesmans, 2000).", "The quick quench leaves defects in some films, such as molecules of water, or silicon with under four anions."], "this_stack": {"electron_barrier_ev": 0.889, "hole_barrier_ev": 1.611, "r2scan_gap_at_one_k_point_ev": 1.095}, "mean_of_all_stacks": {"electron_barrier_ev": 1.005, "hole_barrier_ev": 1.495, "percent_with_a_gap": 93.75}, "partly_crystallised": false, "strongest_bragg_peak_of_the_cations": 0.25, "closest_pair_across_without_hydrogen": {"atoms": "Se–Si", "angstrom": 2.9}, "hydrogens_on_no_anion": 0, "oxygens_with_two_or_more_hydrogens": 0, "silicons_with_under_four_anions": 2, "quench_ps": 14.7, "structure_from_learned_potential": {"lattice_angstrom": [[11.424, 0.0, 0.0], [-5.712, 9.894, 0.0], [0.0, 0.0, 25.479]], "sites_fractional": [["W", 0.1454, 0.6453, 0.0687], ["Se", 0.8128, 0.3109, 0.0035], ["Se", 0.8111, 0.3125, 0.1345], ["W", 0.3115, 0.9783, 0.0679], ["Se", 0.9797, 0.6465, 0.0031], ["Se", 0.9784, 0.6451, 0.1336], ["W", 0.1452, 0.1454, 0.0697], ["Se", 0.8121, 0.8132, 0.0039], ["Se", 0.8134, 0.8126, 0.1345], ["W", 0.3119, 0.478, 0.0704], ["Se", 0.9788, 0.1458, 0.0043], ["Se", 0.9784, 0.1458, 0.1351], ["W", 0.4793, 0.8118, 0.0697], ["Se", 0.1462, 0.4785, 0.0047], ["Se", 0.1449, 0.4796, 0.1351], ["W", 0.4773, 0.3095, 0.0683], ["Se", 0.145, 0.9801, 0.0032], ["Se", 0.1461, 0.9782, 0.1343], ["W", 0.6465, 0.6468, 0.0691], ["Se", 0.3104, 0.3115, 0.0044], ["Se", 0.3134, 0.3111, 0.1352], ["W", 0.812, 0.9792, 0.0696], ["Se", 0.4786, 0.6434, 0.0055], ["Se", 0.48, 0.6459, 0.1354], ["W", 0.645, 0.1446, 0.0688], ["Se", 0.3133, 0.8113, 0.0033], ["Se", 0.3107, 0.812, 0.1335], ["W", 0.8135, 0.4785, 0.068], ["Se", 0.4792, 0.1447, 0.0026], ["Se", 0.4773, 0.1427, 0.1332], ["W", 0.9794, 0.8128, 0.0688], ["Se", 0.6455, 0.4787, 0.0032], ["Se", 0.6456, 0.478, 0.1314], ["W", 0.9786, 0.3122, 0.0697], ["Se", 0.6458, 0.9777, 0.0038], ["Se", 0.6453, 0.9794, 0.1351], ["Al", 0.3163, 0.9732, 0.6012], ["N", 0.6212, 0.3793, 0.7199], ["Al", 0.7613, 0.5725, 0.7155], ["N", 0.8552, 0.6323, 0.7838], ["N", 0.2966, 0.5654, 0.5239], ["N", 0.3561, 0.1111, 0.5527], ["Si", 0.6601, 0.5263, 0.3075], ["N", 0.2891, 0.0135, 0.6725], ["N", 0.9234, 0.1632, 0.6655], ["N", 0.3432, 0.8547, 0.729], ["Al", 0.1533, 0.7808, 0.3901], ["Al", 0.6795, 0.527, 0.5009], ["N", 0.6498, 0.6575, 0.8372], ["N", 0.1261, 0.8903, 0.7641], ["Al", 0.4881, 0.8272, 0.2864], ["Si", 0.4738, 0.2777, 0.5576], ["N", 0.4249, 0.3925, 0.586], ["Si", 0.1214, 0.7703, 0.5592], ["Si", 0.509, 0.317, 0.7726], ["N", 0.1868, 0.162, 0.397], ["N", 0.2899, 0.8411, 0.5479], ["N", 0.7268, 0.1123, 0.38], ["N", 0.0156, 0.7132, 0.5032], ["N", 0.2294, 0.9472, 0.3487], ["N", 0.2495, 0.6846, 0.3984], ["N", 0.8292, 0.4833, 0.6641], ["Al", 0.5198, 0.3986, 0.6591], ["Al", 0.1342, 0.954, 0.2921], ["N", 0.4668, 0.8768, 0.469], ["Si", 0.2938, 0.3921, 0.7362], ["N", 0.9497, 0.879, 0.4171], ["Al", 0.1889, 0.1071, 0.5435], ["Al", 0.0846, 0.521, 0.8551], ["N", 0.6561, 0.8985, 0.6707], ["Si", 0.6167, 0.7526, 0.3358], ["Al", 0.6246, 0.1622, 0.6225], ["N", 0.1413, 0.1542, 0.611], ["Al", 0.1411, 0.4647, 0.4928], ["Si", 0.4271, 0.7916, 0.4077], ["N", 0.1774, 0.4031, 0.4333], ["N", 0.6756, 0.9193, 0.8519], ["N", 0.9282, 0.1632, 0.5521], ["Al", 0.0022, 0.17, 0.7302], ["N", 0.8648, 0.3902, 0.7618], ["N", 0.0571, 0.7181, 0.6946], ["N", 0.3954, 0.1483, 0.7666], ["N", 0.9686, 0.0773, 0.3353], ["Si", 0.2741, 0.3249, 0.618], ["N", 0.1751, 0.1029, 0.8391], ["Si", 0.9976, 0.9858, 0.85], ["N", 0.5233, 0.1479, 0.3219], ["Al", 0.6394, 0.7106, 0.4501], ["Al", 0.3625, 0.7286, 0.5509], ["Al", 0.6979, 0.2759, 0.2847], ["N", 0.464, 0.9113, 0.3597], ["Si", 0.735, 0.7961, 0.6612], ["N", 0.8501, 0.246, 0.2823], ["Si", 0.2434, 0.5465, 0.6531], ["Al", 0.3775, 0.9637, 0.3124], ["N", 0.5755, 0.6215, 0.5161], ["Si", 0.616, 0.9618, 0.5025], ["Si", 0.8459, 0.7149, 0.3912], ["N", 0.7571, 0.45, 0.3196], ["N", 0.4139, 0.4279, 0.8834], ["N", 0.7249, 0.6838, 0.3416], ["N", 0.426, 0.6861, 0.8856], ["Si", 0.7512, 0.3363, 0.7126], ["N", 0.2418, 0.1477, 0.2789], ["Al", 0.1713, 0.7235, 0.2561], ["Si", 0.9879, 0.915, 0.7371], ["Al", 0.1656, 0.4996, 0.3801], ["N", 0.5589, 0.8518, 0.5632], ["Si", 0.3366, 0.5143, 0.8865], ["N", 0.7389, 0.9067, 0.4961], ["N", 0.3313, 0.545, 0.7098], ["N", 0.5617, 0.3379, 0.5014], ["N", 0.7896, 0.5196, 0.5529], ["N", 0.4688, 0.662, 0.2992], ["Al", 0.3692, 0.4861, 0.3016], ["N", 0.7601, 0.6071, 0.2499], ["Al", 0.5098, 0.6152, 0.737], ["N", 0.4801, 0.7156, 0.7831], ["Al", 0.2141, 0.1203, 0.6729], ["N", 0.9194, 0.487, 0.872], ["N", 0.0568, 0.7926, 0.2613], ["Al", 0.04, 0.6926, 0.7687], ["Si", 0.0337, 0.8622, 0.4743], ["Al", 0.2893, 0.0703, 0.4051], ["N", 0.1111, 0.0866, 0.7336], ["N", 0.1708, 0.4287, 0.8738], ["N", 0.179, 0.3922, 0.3149], ["N", 0.4763, 0.1134, 0.4318], ["N", 0.3496, 0.8448, 0.2593], ["Si", 0.0119, 0.5838, 0.6539], ["N", 0.4861, 0.4191, 0.3061], ["Si", 0.7616, 0.0695, 0.6952], ["N", 0.2452, 0.2724, 0.506], ["Al", 0.9279, 0.6228, 0.2891], ["N", 0.0918, 0.5088, 0.6808], ["Al", 0.8541, 0.4747, 0.3814], ["Al", 0.1132, 0.2669, 0.8376], ["Si", 0.6159, 0.2449, 0.4651], ["Si", 0.9433, 0.5516, 0.5317], ["N", 0.1717, 0.3899, 0.6165], ["N", 0.7466, 0.6331, 0.4433], ["N", 0.5781, 0.2734, 0.2346], ["Al", 0.3837, 0.4707, 0.5245], ["Si", 0.6595, 0.7786, 0.5478], ["N", 0.4842, 0.9909, 0.6306], ["Si", 0.9972, 0.3909, 0.3007], ["N", 0.0468, 0.6129, 0.5883], ["N", 0.117, 0.8906, 0.5947], ["Si", 0.5653, 0.0796, 0.3768], ["Si", 0.8058, 0.0129, 0.8159], ["N", 0.0093, 0.9685, 0.5213], ["N", 0.6424, 0.6289, 0.6894], ["N", 0.6135, 0.3881, 0.8267], ["N", 0.6691, 0.1627, 0.6952], ["Si", 0.2064, 0.8614, 0.7063], ["N", 0.9547, 0.1094, 0.8519], ["Si", 0.2281, 0.0666, 0.7789], ["Si", 0.5386, 0.4836, 0.8401], ["Si", 0.8207, 0.7361, 0.8252], ["Al", 0.1481, 0.2141, 0.3264], ["N", 0.1398, 0.6081, 0.7912], ["N", 0.6886, 0.1406, 0.5029], ["Al", 0.9567, 0.8811, 0.6024], ["N", 0.3312, 0.3131, 0.6819], ["Si", 0.8437, 0.2534, 0.5369], ["Si", 0.7524, 0.4104, 0.6022], ["Al", 0.8025, 0.0761, 0.3194], ["N", 0.9026, 0.8654, 0.6801], ["Al", 0.3571, 0.9572, 0.4879], ["N", 0.1993, 0.9267, 0.4528], ["N", 0.8927, 0.8957, 0.7933], ["Al", 0.8009, 0.4531, 0.8179], ["Si", 0.9997, 0.0419, 0.3963], ["N", 0.9757, 0.134, 0.4473], ["N", 0.4401, 0.4302, 0.7737], ["N", 0.5472, 0.7396, 0.3999], ["N", 0.8278, 0.0824, 0.7562], ["Al", 0.3248, 0.7026, 0.7598], ["N", 0.3638, 0.6981, 0.6262], ["Si", 0.0221, 0.2192, 0.611], ["Al", 0.0491, 0.448, 0.7477], ["N", 0.7695, 0.7963, 0.5955], ["Si", 0.1631, 0.2558, 0.4485], ["N", 0.977, 0.4093, 0.3693], ["Si", 0.564, 0.7603, 0.8403], ["N", 0.9617, 0.4139, 0.5099], ["Si", 0.9107, 0.0404, 0.504], ["N", 0.9619, 0.6655, 0.3725], ["Al", 0.4516, 0.2486, 0.285], ["N", 0.0427, 0.5466, 0.273], ["N", 0.6738, 0.9023, 0.3006], ["Al", 0.4525, 0.0315, 0.7055], ["N", 0.7568, 0.3477, 0.4317], ["N", 0.79, 0.2846, 0.594], ["N", 0.1296, 0.3275, 0.7645], ["N", 0.9362, 0.827, 0.8763], ["Si", 0.5107, 0.8548, 0.6301], ["Al", 0.8537, 0.2616, 0.4119], ["N", 0.5782, 0.3032, 0.6144], ["H", 0.739, 0.5476, 0.2177], ["H", 0.2265, 0.1706, 0.2415], ["H", 0.6023, 0.3419, 0.2056], ["H", 0.77, 0.6967, 0.2385], ["H", 0.4299, 0.7411, 0.9174], ["H", 0.9415, 0.7963, 0.9131], ["H", 0.8825, 0.4537, 0.9086], ["H", 0.2412, 0.1181, 0.8688]]}, "structure_after_r2scan": {"lattice_angstrom": [[11.424, 0.0, 0.0], [-5.712, 9.894, 0.0], [0.0, 0.0, 25.479]], "sites_fractional": [["W", 0.0728, 0.5976, 0.0688], ["Se", 0.7396, 0.2647, 0.0031], ["Se", 0.7402, 0.2649, 0.1347], ["W", 0.2403, 0.9325, 0.069], ["Se", 0.9066, 0.5991, 0.0034], ["Se", 0.9074, 0.5992, 0.134], ["W", 0.0724, 0.099, 0.0689], ["Se", 0.7405, 0.7669, 0.0022], ["Se", 0.7393, 0.766, 0.1337], ["W", 0.2374, 0.43, 0.0693], ["Se", 0.9064, 0.0989, 0.0029], ["Se", 0.9057, 0.0985, 0.1348], ["W", 0.4055, 0.7651, 0.0688], ["Se", 0.0716, 0.4309, 0.0036], ["Se", 0.0718, 0.431, 0.1352], ["W", 0.406, 0.2641, 0.0684], ["Se", 0.0746, 0.9338, 0.0037], ["Se", 0.0729, 0.9325, 0.1346], ["W", 0.5738, 0.5995, 0.0673], ["Se", 0.2388, 0.2645, 0.0032], ["Se", 0.2398, 0.2647, 0.1347], ["W", 0.7399, 0.9326, 0.0684], ["Se", 0.4017, 0.594, 0.0039], ["Se", 0.407, 0.5984, 0.134], ["W", 0.5726, 0.099, 0.0692], ["Se", 0.2388, 0.765, 0.0031], ["Se", 0.2383, 0.764, 0.1344], ["W", 0.7401, 0.4314, 0.0686], ["Se", 0.4066, 0.0984, 0.003], ["Se", 0.4069, 0.0989, 0.1352], ["W", 0.9064, 0.7662, 0.0686], ["Se", 0.5739, 0.4308, 0.0026], ["Se", 0.5721, 0.4342, 0.1324], ["W", 0.906, 0.2648, 0.0689], ["Se", 0.5729, 0.9326, 0.0033], ["Se", 0.573, 0.9318, 0.1346], ["Al", 0.3318, 0.9842, 0.6011], ["N", 0.6374, 0.391, 0.72], ["Al", 0.7772, 0.5846, 0.7163], ["N", 0.872, 0.6457, 0.7845], ["N", 0.3108, 0.5755, 0.5236], ["N", 0.3701, 0.1227, 0.5538], ["Si", 0.6711, 0.5313, 0.3068], ["N", 0.3046, 0.025, 0.6729], ["N", 0.9428, 0.1787, 0.6664], ["N", 0.3596, 0.8669, 0.7294], ["Al", 0.1643, 0.7844, 0.3894], ["Al", 0.6943, 0.5355, 0.501], ["N", 0.667, 0.6711, 0.8376], ["N", 0.1428, 0.9032, 0.7642], ["Al", 0.4996, 0.8304, 0.2849], ["Si", 0.4895, 0.2877, 0.5574], ["N", 0.4406, 0.4023, 0.5866], ["Si", 0.1386, 0.7808, 0.5598], ["Si", 0.5268, 0.3297, 0.7732], ["N", 0.2, 0.1685, 0.3964], ["N", 0.3071, 0.8523, 0.5476], ["N", 0.7376, 0.1145, 0.3799], ["N", 0.0318, 0.7234, 0.504], ["N", 0.2397, 0.9495, 0.3478], ["N", 0.2589, 0.6865, 0.4008], ["N", 0.8452, 0.4933, 0.6645], ["Al", 0.5335, 0.4057, 0.6587], ["Al", 0.1458, 0.9572, 0.2909], ["N", 0.4816, 0.8834, 0.4691], ["Si", 0.3115, 0.4056, 0.7375], ["N", 0.9637, 0.8869, 0.4172], ["Al", 0.2059, 0.1205, 0.5429], ["Al", 0.1071, 0.5409, 0.8578], ["N", 0.6754, 0.9136, 0.6704], ["Si", 0.6284, 0.7578, 0.3355], ["Al", 0.6423, 0.1724, 0.6221], ["N", 0.1578, 0.1666, 0.6111], ["Al", 0.1598, 0.4858, 0.4879], ["Si", 0.4388, 0.7953, 0.4078], ["N", 0.1953, 0.4125, 0.4315], ["N", 0.6959, 0.9345, 0.8519], ["N", 0.944, 0.1732, 0.5522], ["Al", 0.0218, 0.1859, 0.7314], ["N", 0.8808, 0.4034, 0.7625], ["N", 0.0728, 0.7292, 0.6955], ["N", 0.4129, 0.1612, 0.7666], ["N", 0.9796, 0.0821, 0.3349], ["Si", 0.2903, 0.337, 0.6187], ["N", 0.1947, 0.1131, 0.8405], ["Si", 0.0167, 0.9993, 0.8509], ["N", 0.5336, 0.1505, 0.3216], ["Al", 0.6522, 0.7174, 0.4504], ["Al", 0.3793, 0.7388, 0.5506], ["Al", 0.7082, 0.2795, 0.2836], ["N", 0.4729, 0.9137, 0.3599], ["Si", 0.7545, 0.811, 0.6617], ["N", 0.8605, 0.2502, 0.2811], ["Si", 0.2601, 0.559, 0.6542], ["Al", 0.3885, 0.9663, 0.3116], ["N", 0.5898, 0.6303, 0.5173], ["Si", 0.6313, 0.9708, 0.5021], ["Si", 0.8587, 0.7217, 0.391], ["N", 0.7708, 0.4572, 0.3178], ["N", 0.4314, 0.4422, 0.8849], ["N", 0.7361, 0.6878, 0.3416], ["N", 0.4526, 0.7053, 0.8884], ["Si", 0.768, 0.3488, 0.7129], ["N", 0.2521, 0.1507, 0.2782], ["Al", 0.1823, 0.7277, 0.253], ["Si", 0.0055, 0.9288, 0.7375], ["Al", 0.1784, 0.5032, 0.3774], ["N", 0.5748, 0.8628, 0.5633], ["Si", 0.359, 0.533, 0.8927], ["N", 0.7546, 0.9157, 0.4963], ["N", 0.3486, 0.5582, 0.7111], ["N", 0.5774, 0.3466, 0.5012], ["N", 0.8052, 0.529, 0.5531], ["N", 0.4786, 0.6655, 0.3001], ["Al", 0.3806, 0.4897, 0.3018], ["N", 0.7667, 0.6128, 0.2482], ["Al", 0.5285, 0.6297, 0.7381], ["N", 0.4971, 0.7285, 0.7843], ["Al", 0.2283, 0.1307, 0.6726], ["N", 0.9394, 0.5043, 0.8724], ["N", 0.0669, 0.7962, 0.2596], ["Al", 0.0568, 0.7056, 0.7698], ["Si", 0.0486, 0.871, 0.474], ["Al", 0.3012, 0.0751, 0.4035], ["N", 0.129, 0.1004, 0.7345], ["N", 0.1926, 0.4485, 0.8775], ["N", 0.1902, 0.3969, 0.3132], ["N", 0.4889, 0.119, 0.4318], ["N", 0.3613, 0.8487, 0.2579], ["Si", 0.0281, 0.5946, 0.6546], ["N", 0.4974, 0.4224, 0.3056], ["Si", 0.7805, 0.0835, 0.6955], ["N", 0.2615, 0.2831, 0.5053], ["Al", 0.9372, 0.626, 0.2865], ["N", 0.1084, 0.5206, 0.6824], ["Al", 0.8674, 0.4816, 0.3797], ["Al", 0.1357, 0.2857, 0.841], ["Si", 0.6299, 0.2524, 0.4643], ["Si", 0.9597, 0.562, 0.5319], ["N", 0.1885, 0.4023, 0.6181], ["N", 0.7619, 0.6435, 0.4442], ["N", 0.5865, 0.2732, 0.2335], ["Al", 0.3954, 0.4786, 0.5241], ["Si", 0.6749, 0.7885, 0.5481], ["N", 0.5005, 0.0029, 0.6307], ["Si", 0.0072, 0.3957, 0.2986], ["N", 0.0623, 0.6232, 0.5891], ["N", 0.1331, 0.8993, 0.5957], ["Si", 0.5761, 0.0821, 0.3761], ["Si", 0.8264, 0.0284, 0.8162], ["N", 0.0249, 0.9779, 0.5222], ["N", 0.6623, 0.6459, 0.6911], ["N", 0.6307, 0.4023, 0.8271], ["N", 0.6866, 0.1754, 0.6955], ["Si", 0.2225, 0.8729, 0.7067], ["N", 0.9762, 0.1246, 0.8519], ["Si", 0.2456, 0.0795, 0.7795], ["Si", 0.5543, 0.4966, 0.8408], ["Si", 0.8376, 0.7493, 0.8259], ["Al", 0.1584, 0.2179, 0.3248], ["N", 0.1582, 0.6226, 0.7924], ["N", 0.7031, 0.1496, 0.503], ["Al", 0.9738, 0.8927, 0.5998], ["N", 0.3462, 0.3243, 0.6828], ["Si", 0.8612, 0.2651, 0.536], ["Si", 0.7682, 0.4203, 0.6023], ["Al", 0.8128, 0.0796, 0.3182], ["N", 0.9221, 0.8814, 0.6802], ["Al", 0.372, 0.963, 0.4859], ["N", 0.213, 0.9334, 0.452], ["N", 0.9114, 0.9098, 0.7943], ["Al", 0.8181, 0.4669, 0.8189], ["Si", 0.0134, 0.0494, 0.3958], ["N", 0.9916, 0.1423, 0.4472], ["N", 0.4578, 0.4431, 0.7746], ["N", 0.5609, 0.7462, 0.4001], ["N", 0.8465, 0.0971, 0.7566], ["Al", 0.3418, 0.7143, 0.7601], ["N", 0.3812, 0.7097, 0.6266], ["Si", 0.0389, 0.2318, 0.611], ["Al", 0.0659, 0.4619, 0.7497], ["N", 0.7862, 0.8084, 0.5958], ["Si", 0.1783, 0.2648, 0.4477], ["N", 0.9892, 0.4149, 0.3674], ["Si", 0.5833, 0.7752, 0.841], ["N", 0.9797, 0.4265, 0.5093], ["Si", 0.9265, 0.0502, 0.504], ["N", 0.974, 0.6719, 0.3723], ["Al", 0.4614, 0.251, 0.2843], ["N", 0.0536, 0.5513, 0.2706], ["N", 0.6842, 0.9058, 0.2994], ["Al", 0.4692, 0.0439, 0.7052], ["N", 0.7708, 0.3553, 0.4306], ["N", 0.8071, 0.2952, 0.5936], ["N", 0.1487, 0.3422, 0.7671], ["N", 0.9524, 0.8396, 0.8772], ["Si", 0.5277, 0.8671, 0.63], ["Al", 0.8648, 0.2676, 0.409], ["N", 0.5941, 0.3123, 0.6147], ["H", 0.7422, 0.5541, 0.2156], ["H", 0.2379, 0.1734, 0.2406], ["H", 0.6138, 0.3484, 0.2072], ["H", 0.7746, 0.7025, 0.2382], ["H", 0.4698, 0.7632, 0.9208], ["H", 0.9576, 0.8093, 0.9139], ["H", 0.902, 0.4723, 0.909], ["H", 0.2593, 0.1232, 0.8702]]}, "definitions": "The barrier for holes is the channel's valence edge less the insulator's, and that for electrons is the insulator's conduction edge less the channel's. By our own rule, the glass's valence edge passes over one filled level for every 20 anions, which in oxides usually puts it 0.2 to 0.7 eV under the highest, and with nitrogen can put it further. Its conduction edge passes over up to as many empty levels that are spread over fewer than ten atoms.", "run_times": ["r²SCAN and HSE06 on the channel in our DFT code, 2 runs (3 to 12 atoms): 24 to 45 s each on 16 vCPUs (AMD EPYC, Intel Xeon).", "melt, quench and vibrations of the glass with PET-MAD, 6 runs (130 atoms): 1,259 to 3,785 s each on 4 vCPUs (AMD EPYC, Intel Xeon).", "r²SCAN relaxation of the glass in our DFT code, 5 runs (130 atoms): 117 to 394 s each on 16 vCPUs (AMD EPYC, Intel Xeon).", "levels of the glass in our DFT code, once with HSE06 and twice with dielectric-dependent PBE0, 5 runs (130 atoms): 137 to 277 s each on 16 vCPUs (AMD EPYC, Intel Xeon).", "r²SCAN relaxation of the glass in our DFT code, with no result: 255 s on 16 vCPUs (Intel Xeon).", "melt and quench of the film with PET-MAD, 16 runs (171 atoms): 2,177 to 3,302 s each on 4 vCPUs (AMD EPYC).", "relaxation of the sheet on the film with PET-MAD and D3, 16 runs (207 atoms): 359 to 943 s each on 4 vCPUs (AMD EPYC).", "r²SCAN+rVV10 relaxation of the stack in our DFT code, 16 runs (207 atoms): 64 to 144 s each on 16 vCPUs (AMD EPYC, Intel Xeon)."]}